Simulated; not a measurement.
{"formula": "KBaGdWO6", "space_group": "F-43m", "property": "electric field gradients and quadrupole couplings", "method": {"name": "r²SCAN", "program": "dft", "known_error": "In our tests on 74 crystals, none a known magnet or with a U, 83 quadrupole couplings lay typically 10% from the measured ones, but small ones can be far off, and in four salts with nearly degenerate d orbitals Fe's Mössbauer splittings were mostly 1.6 to 3 times too large."}, "notes": ["The gradients are for atoms at rest. Vzz is the tensor's principal value of largest size. A coupling is the size of eQVzz/h, for the isotope's tabulated quadrupole moment Q (Stone, IAEA, INDC(NDS)-0833, 2021).", "Spin–orbit coupling is left out, which can move the gradients at and beside Gd and W. In our tests it moved some heavy elements' by next to nothing, and Bi's in Bi₂Se₃ by over half.", "The gradients are those of the magnetic state, whose order, uneven filling of the orbitals or slight distortion can give a site a gradient or an asymmetry that the structure's symmetry forbids. Where it makes a site's atoms differ, the largest is given. An NQR line leaves out the hyperfine field of that order, which would split it.", "The remaining notes are on the crystal's structure and ground state.", "The gap in r²SCAN is typically 20 to 30% too narrow, by our tests.", "r²SCAN can choose the wrong magnetic order, or give one to a crystal that really has none."], "caution": "The crystal's structure or ground state is in some doubt; see the notes after the results.", "values": {"sites": {"K": {"Vzz_1e21_V_per_m2": 0.0}, "Ba": {"Vzz_1e21_V_per_m2": 0.0}, "Gd": {"Vzz_1e21_V_per_m2": 0.0}, "W": {"Vzz_1e21_V_per_m2": 0.0}, "O": {"Vzz_1e21_V_per_m2": -1.31, "asymmetry": 0.28, "Vzz_axis": "along ⟨110⟩", "isotope": "17O", "quadrupole_coupling_size_MHz": 0.813, "highest_NQR_line_MHz": 0.24}}}, "structure": {"cell": {"a": 8.402}, "sites": [["K", "4a", 0, 0, 0], ["Ba", "4b", 0.5, 0.5, 0.5], ["Gd", "4c", 0.25, 0.25, 0.25], ["W", "4d", 0.75, 0.75, 0.75], ["O", "24g", 0.5209, 0.25, 0.25]], "relaxed_in": "r²SCAN", "starting_structure": "a calculated one from the Materials Project"}, "ground_state": {"method": "r²SCAN", "program": "dft", "energy_above_hull_meV_per_atom": 1, "magnetic_order": "ferromagnetic", "kind_of_order_is_decided_in_this_method": false}, "notes_on_the_results": {"notes": ["By Löwdin's projections, O's p orbital along the axis of Vzz holds 1.70 electrons, and the two across it 1.64 each on average. These counts move charge from anions to cations, so they compare only between sites with like neighbours, and to about 0.03 electron. In our tests an imbalance of under 0.2 electron followed the gradient poorly.", "The remaining notes are on the crystal's structure and ground state.", "The magnetic order is undecided, since the lowest states are too close to rank with confidence.", "The gap depends on the order: in r²SCAN and on the same k-points, another state, with opposed spins and no net moment, has a gap that is 0.08 eV wider."]}, "run_times": {"this_property": ["r²SCAN single point with electric field gradients (10 atoms, 8×8×8 k-mesh, spin-polarised): 88 s on 4 vCPUs (Intel Xeon).", "r²SCAN single point (10 atoms, 8×8×8 k-mesh, spin-polarised): 93 s on 4 vCPUs (Intel Xeon).", "Together these used 12 vCPU-minutes."]}}